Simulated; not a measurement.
{"formula": "Mg2AgZnGa", "space_group": "P2_1/m", "property": "relaxed structure and formation energy", "method": {"name": "r²SCAN", "program": "dft", "known_error": "On alloys and other crystals with few anions or none in our tests, it missed measured formation enthalpies by 0.05 eV per atom and volumes by 1.5% on average. Its competing phases and elements may have used any of our builds. Put on one zero, their energies agreed within 0.13 meV per atom in nine of ten, but about one magnetic run in fifty ended in another state."}, "notes": ["A learned potential took the relaxation's first steps, and DFT finished it. No distortion of lower symmetry was looked for, except any that an order of spins or orbitals brings, so the crystal may be unstable against one.", "The hull is built from a list of measured and predicted phases of these elements, in the same method. Most of those were relaxed by a learned potential and then loosely by DFT, which in a few left the potential's cell as it was.", "In our tests the cohesive energies of 22 transition metals missed by 0.4 eV per atom on average, and a compound carries its elements' errors in proportion.", "The states at the Fermi level are averaged over about 0.1 eV.", "A label such as Mg1 counts that element's sites, in the structure's order.", "The formation energy is relative to hcp Mg, fcc Ag, hcp Zn and α-Ga.", "Our list of phases has no other structure of this formula, so none was compared."], "structure": {"cell": {"a": 6.419, "b": 4.293, "c": 6.887, "beta": 107.81}, "sites": [["Mg", "2e", 0.0348, 0.25, 0.1832], ["Mg", "2e", 0.6127, 0.25, 0.375], ["Ag", "2e", 0.6768, 0.25, 0.8007], ["Zn", "2e", 0.0435, 0.25, 0.6023], ["Ga", "2e", 0.3337, 0.25, 0.9468]], "relaxed_in": "r²SCAN", "before_relaxation": {"source": "a calculated one from the Alexandria database", "space_group": "P2_1/m", "cell": {"a": 6.489, "b": 4.364, "c": 6.878, "beta": 105.88}, "sites": [["Mg", "2e", 0.0268, 0.25, 0.1776], ["Mg", "2e", 0.6061, 0.25, 0.3719], ["Ag", "2e", 0.6823, 0.25, 0.7982], ["Zn", "2e", 0.0371, 0.25, 0.6001], ["Ga", "2e", 0.3311, 0.25, 0.9423]]}}, "values": {"formation_energy_eV_per_atom": -0.121, "energy_above_hull_meV_per_atom": 59, "cohesive_energy_eV_per_atom": 2.24, "band_gap_eV": 0.0, "states_at_fermi_level_per_eV_per_atom": 0.26, "unenhanced_sommerfeld_coefficient_mJ_per_K2_per_mol_of_atoms": 0.61, "density_g_per_cm3": 5.36, "volume_Å3_per_atom": 18.07, "magnetic_order": "none", "dimensions_of_bonding": 3, "is_polar": false, "nearest_neighbours_Å": {"Zn–Ga": 2.53, "Ag–Ga": 2.69, "Mg–Zn": 2.73}, "neighbours": {"Mg1": "3 Zn (2 at 2.74 and 1 at 2.87 Å), 3 Ag (2 at 2.81 and 1 at 2.92 Å), 3 Ga (1 at 2.87 and 2 at 3.12 Å) and 4 Mg (2 at 3.24, 1 at 3.36 and 1 at 3.54 Å)", "Mg2": "3 Zn (1 at 2.73 and 2 at 3.05 Å), 3 Ag (1 at 2.83 and 2 at 2.85 Å), 3 Ga (1 at 2.95 and 2 at 3.18 Å) and 4 Mg (2 at 3.35, 1 at 3.36 and 1 at 3.54 Å)", "Ag": "3 Ga (1 at 2.69 and 2 at 2.78 Å), 6 Mg at 2.81 to 2.92 Å and 1 Zn at 3.06 Å", "Zn": "1 Ga at 2.53 Å, 2 Zn at 2.53 Å, 6 Mg at 2.73 to 3.05 Å and 1 Ag at 3.06 Å", "Ga": "1 Zn at 2.53 Å, 3 Ag (1 at 2.69 and 2 at 2.78 Å), 6 Mg at 2.87 to 3.18 Å and 2 Ga at 2.96 Å [distorted cuboctahedron]"}, "lowest_mixture_of_other_formulas": [{"formula": "Mg2AgZn3", "space_group": "R-3m", "share_of_atoms": 0.4, "formation_energy_eV_per_atom": -0.176, "structure_is_from": "Alexandria"}, {"formula": "MgAg", "space_group": "Pm-3m", "share_of_atoms": 0.267, "formation_energy_eV_per_atom": -0.211, "structure_is_from": "the Materials Project"}, {"formula": "MgGa2", "space_group": "P6_3/mmc", "share_of_atoms": 0.2, "formation_energy_eV_per_atom": -0.149, "structure_is_from": "the Materials Project"}, {"formula": "MgGa", "space_group": "Cmcm", "share_of_atoms": 0.133, "formation_energy_eV_per_atom": -0.173, "structure_is_by_analogy": true}], "energy_above_that_mixture_meV_per_atom": 59}, "notes_on_the_results": {"notes": ["No lower state came from starting with parallel spins."]}, "run_times": {"relaxation_and_ground_state": ["The learned potential PET-MAD, first guess at the structure, which DFT may not use (10 atoms): 11 s on 4 vCPUs (AMD EPYC).", "r²SCAN single point, 2 runs (10 atoms): 12 s (180 k-points, light settings) and 14 s (54 k-points, spin-polarised) on 4 vCPUs (AMD EPYC).", "r²SCAN single point, 3 runs (10 atoms): from 8 s (180 k-points, spin-polarised, light settings) to 10 s (480 k-points) on 16 vCPUs (AMD EPYC), summing to 26 s.", "r²SCAN relaxation, 2 runs (10 atoms): 18 s (224 k-points, 7 steps) and 18 s (480 k-points, 5 steps) on 16 vCPUs (AMD EPYC).", "r²SCAN single point with band energies (10 atoms, 240 k-points, bands at 358 k-points): 17 s on 16 vCPUs (AMD EPYC).", "Together these used 24 vCPU-minutes."]}}